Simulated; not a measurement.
{"formula": "Ti2Cr4C3As3", "space_group": "C2/c", "property": "orbital make-up of the electronic states", "method": {"name": "r²SCAN, with Löwdin's projections of the states", "program": "our DFT code", "known_error": "In our tests on 61 crystals, our DFT code and VASP agreed within 0.05 eV on a centre and 1 point on a share nine times in ten, but another choice of orbitals often changes a share by 10 to 60% of itself, and typically moves a centre by 0.1 eV, or by 0.3 for an early metal's d and 0.7 for a metal's p."}, "notes": ["Our DFT code projects the states on free atoms' orbitals, made orthogonal by Löwdin's method, and our own script averages over energy, so counts and shares are approximate.", "A shell's centre is the mean energy of the middle 80% of its filled states, over all its element's atoms, and its marks are the means around their 10% and 90% points. Its count includes its share of the bonds, so a formally empty shell has one too.", "Energies are from the Fermi level, and states are counted down to −17 eV. A shell may have gaps between its marks, so its centre is a mean and needn't be a level. Weight in a distant band can pull a mark far out, and the centre too.", "Densities of states are of both spins, and are converged to about 5%, except beside narrow peaks and in dips. Those at the Fermi level are averaged over about 0.1 eV, so beside a steep edge they take in its tail.", "The rest of the states lies in shells that aren't named, such as most elements' outer s, or in no orbital, as between the atoms. Most metals' empty p shells aren't projected on, so their neighbours' counts and shares take in part of that weight.", "The remaining notes are on the crystal's structure and ground state.", "r²SCAN puts the magnetic metals Cr, Fe and Co too low in energy beside many of their compounds, so one that has been made can seem unstable, most of all where that element is among its competing phases.", "r²SCAN can give a metal moments that are too large, or that the real one lacks, and can choose the wrong order."], "values": {"filled_shells": {"Ti 3d": {"electrons_per_atom": 2.8, "centre_eV": -3.25, "lower_mark_eV": null, "upper_mark_eV": -0.9}, "Cr 3d": {"electrons_per_atom": 5.0, "centre_eV": -2.84, "lower_mark_eV": -6.6, "upper_mark_eV": -0.8}, "C 2p": {"electrons_per_atom": 3.4, "centre_eV": -4.2, "lower_mark_eV": -6.0, "upper_mark_eV": -2.1}, "As 4s": {"electrons_per_atom": 1.6, "centre_eV": -11.83, "lower_mark_eV": -13.7, "upper_mark_eV": -8.1}, "As 4p": {"electrons_per_atom": 3.7, "centre_eV": -4.02, "lower_mark_eV": -7.0, "upper_mark_eV": -1.2}}, "states_at_the_fermi_level_per_eV_per_atom": 0.33, "mean_states_per_eV_per_atom_in_ranges_from_the_fermi_level": {"−1.5 to 0 eV": 0.49, "−0.3 to 0 eV": 0.32, "0 to 0.3 eV": 0.54, "0 to 1.5 eV": 0.63}, "shares_at_the_fermi_level_percent": {"Cr 3d": 57, "Ti 3d": 19, "As 4p": 14, "C 2p": 7, "As 4s": 1, "the rest": 3}, "states_at_the_fermi_level_per_eV_per_atom_of_its_element": {"Ti 3d": 0.37, "Cr 3d": 0.56, "C 2p": 0.087, "As 4s": 0.011, "As 4p": 0.18}}, "structure": {"cell": {"a": 9.466, "b": 5.454, "c": 11.808, "beta": 105.47}, "sites": [["Ti", "8f", 0.0499, 0.0831, 0.9001], ["Cr", "8f", 0.1132, 0.4164, 0.0899], ["Cr", "8f", 0.2201, 0.417, 0.4103], ["C", "4c", 0.25, 0.25, 0], ["C", "8f", 0.0837, 0.2511, 0.5], ["As", "4e", 0, 0.5647, 0.25], ["As", "8f", 0.1758, 0.0924, 0.25]], "relaxed_in": "r²SCAN", "starting_structure": "a calculated one from the Open Quantum Materials Database"}, "ground_state": {"method": "r²SCAN", "program": "our DFT code", "energy_above_hull_meV_per_atom": 101, "magnetic_order": "antiferromagnetic"}, "notes_on_the_results": {"notes": ["Part of Ti 3d lies far down, among the s bands, which pull its lower mark down to −8.2 eV, so that isn't given as a value.", "Within 1.5 eV of the Fermi level the density of states, per eV and atom and averaged over about 0.1 eV, is highest (0.88) at −1.20 eV. It stays above half of that from −2.53 to −0.78 eV, which reaches beyond those 1.5 eV. Within 1.5 eV of the Fermi level it is lowest (0.21) at −0.60 eV."]}, "run_times": {"this_property": ["Our DFT code, r²SCAN single point with density of states (24 atoms, 192 k-points, 1,350-point k-mesh for the density of states, spin-polarised): 30 min on 16 vCPUs (Intel Xeon)."]}}